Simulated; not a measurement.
{"formula": "Ca3Ni4B4N3", "space_group": "I4/mmm", "property": "relaxed structure and formation energy", "method": {"name": "r²SCAN", "program": "dft", "known_error": "On compounds other than oxides and halides in our tests, it missed measured formation enthalpies by 0.06 eV per atom and volumes by 1.6% on average. Its competing phases and elements may have used any of our builds. Put on one zero, their energies agreed within 0.13 meV per atom in nine of ten, but about one magnetic run in fifty ended in another state."}, "notes": ["A learned potential took the relaxation's first steps, and DFT finished it. No distortion of lower symmetry was looked for, except any that an order of spins or orbitals brings, so the crystal may be unstable against one.", "The hull is built from a list of measured and predicted phases of these elements, in the same method. Most of those were relaxed by a learned potential and then loosely by DFT, which in a few left the potential's cell as it was.", "In our tests the cohesive energies of 22 transition metals missed by 0.4 eV per atom on average, and a compound carries its elements' errors in proportion.", "The states at the Fermi level are averaged over about 0.1 eV.", "A label such as Ca1 counts that element's sites, in the structure's order.", "Our list of phases has no other structure of this formula, so none was compared."], "values": {"formation_energy_eV_per_atom": -0.875, "energy_above_hull_meV_per_atom": 16, "cohesive_energy_eV_per_atom": 5.45, "band_gap_eV": 0.0, "states_at_fermi_level_per_eV_per_atom": 0.33, "unenhanced_sommerfeld_coefficient_mJ_per_K2_per_mol_of_atoms": 0.78, "density_g_per_cm3": 4.69, "volume_Å3_per_atom": 11.12, "magnetic_order": "none", "dimensions_of_bonding": 3, "is_polar": false, "nearest_neighbours_Å": {"B–N": 1.38, "Ni–B": 2.08, "Ca–N": 2.45}, "neighbours": {"Ca1": "4 N at 2.47 Å [CaN₄ square]", "Ca2": "5 N (1 at 2.45 and 4 at 2.47 Å) [CaN₅ square pyramid]", "Ni": "4 B (2 at 2.08 and 2 at 2.12 Å) and 4 Ni at 2.47 Å [NiB₄ tetrahedron]", "B1 and B2": "1 N at 1.38 to 1.43 Å and 4 Ni at 2.08 to 2.12 Å", "N1": "2 B at 1.43 Å (180° apart) and 4 Ca at 2.47 Å", "N2": "1 B at 1.38 Å and 5 Ca (1 at 2.45 and 4 at 2.47 Å)"}, "shortest_distances_of_other_pairs_Å": {"Ca–Ni": 3.1, "Ca–Ca": 3.45}, "lowest_mixture_of_other_formulas": [{"formula": "CaNiBN", "space_group": "P4/nmm", "share_of_atoms": 0.809, "formation_energy_eV_per_atom": -0.981, "structure_is_from": "the Materials Project"}, {"formula": "CaNi12B6", "space_group": "R-3m", "share_of_atoms": 0.132, "formation_energy_eV_per_atom": -0.36, "structure_is_from": "the Materials Project"}, {"formula": "CaB6", "space_group": "Pm-3m", "share_of_atoms": 0.035, "formation_energy_eV_per_atom": -0.477, "structure_is_from": "the Materials Project"}, {"formula": "BN", "space_group": "P6_3/mmc", "share_of_atoms": 0.024, "formation_energy_eV_per_atom": -1.379, "structure_is_from": "the Materials Project"}], "energy_above_that_mixture_meV_per_atom": 16}, "structure": {"cell": {"a": 3.488, "c": 25.596}, "sites": [["Ca", "2a", 0, 0, 0], ["Ca", "4e", 0, 0, 0.2972], ["Ni", "8g", 0, 0.5, 0.1], ["B", "4e", 0, 0, 0.1474], ["B", "4e", 0, 0, 0.4443], ["N", "2b", 0, 0, 0.5], ["N", "4e", 0, 0, 0.2014]], "relaxed_in": "r²SCAN", "before_relaxation": {"source": "a calculated one, made by putting other elements into a structure from the Materials Project or the Crystallography Open Database and relaxing it with the learned potential PET-OMat", "space_group": "I4/mmm", "cell": {"a": 3.547, "c": 25.289}, "sites": [["Ca", "2a", 0, 0, 0], ["Ca", "4e", 0, 0, 0.2975], ["Ni", "8g", 0, 0.5, 0.0998], ["B", "4e", 0, 0, 0.1455], ["B", "4e", 0, 0, 0.4433], ["N", "2b", 0, 0, 0.5], ["N", "4e", 0, 0, 0.2006]]}}, "notes_on_the_results": {"notes": ["Through its 4 N, Ca1 shares edges with 4 Ca, and corners with 4 Ca (Ca–N–Ca 180°). Through its 5 N, Ca2 shares edges with 8 Ca, and corners with 4 Ca (Ca–N–Ca 178°). That count leaves out Ni and B.", "The formation energy is relative to fcc Ca, ferromagnetic fcc Ni, α-rhombohedral B and N₂ molecules.", "No lower state came from starting with parallel spins."]}, "run_times": {"relaxation_and_ground_state": ["The learned potential PET-OMat, first guess at the structure, which DFT may not use (14 atoms): 11 s on 4 vCPUs (AMD EPYC).", "r²SCAN single point, 5 runs (14 atoms): from 11 s (200 k-points, light settings) to 21 s (675 k-points) on 4 vCPUs (AMD EPYC), summing to 76 s.", "r²SCAN relaxation (14 atoms, 256 k-points, 6 steps): 10 s on 16 vCPUs (AMD EPYC).", "r²SCAN single point with band energies (14 atoms, 288 k-points, bands at 151 k-points): 13 s on 16 vCPUs (AMD EPYC).", "Together these used 12 vCPU-minutes."]}}